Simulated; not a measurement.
{"formula": "C8H12N6O4", "space_group": "P2_1/c", "property": "electric field gradients and quadrupole couplings", "method": {"name": "r²SCAN+rVV10", "program": "dft", "known_error": "In our tests on 74 crystals, 83 quadrupole couplings of various elements lay typically 10% from the measured ones, and within 25% four times in five, though small ones can be far off."}, "notes": ["The gradients are for atoms at rest. Vzz is the tensor's principal value of largest size. A coupling is the size of eQVzz/h, for the isotope's tabulated quadrupole moment Q (Stone, IAEA, INDC(NDS)-0833, 2021). A site's number counts its element's sites in the structure's order.", "Our tests had no ²H, and no ¹⁴N in a molecule. Where water or a CH₃, NH₃ or NH₄ group turns, a measured coupling is an average, and can be far smaller.", "The remaining notes are on the crystal's structure and ground state.", "In a crystal of molecules, the gap in r²SCAN+rVV10 was typically 35 to 45% narrower than by G₀W₀ in our tests."], "caution": "Some of these results are doubtful; see the notes after them.", "structure": {"cell": {"a": 5.177, "b": 17.932, "c": 6.366, "beta": 110.11}, "sites": [["C", "4e", 0.1173, 0.2103, 0.1494], ["C", "4e", 0.1312, 0.0095, 0.5947], ["C", "4e", 0.2099, 0.6366, 0.5167], ["C", "4e", 0.3496, 0.5494, 0.1346], ["H", "4e", 0.0921, 0.0174, 0.7518], ["H", "4e", 0.1494, 0.6949, 0.9434], ["H", "4e", 0.2176, 0.0625, 0.5645], ["H", "4e", 0.3141, 0.2349, 0.2437], ["H", "4e", 0.2764, 0.0756, 0.1752], ["H", "4e", 0.3211, 0.5861, 0.5833], ["O", "4e", 0.3154, 0.6091, 0.0351], ["O", "4e", 0.4162, 0.0307, 0.2116], ["N", "4e", 0.0636, 0.1383, 0.1037], ["N", "4e", 0.1145, 0.7488, 0.4392], ["N", "4e", 0.3264, 0.7029, 0.5462]], "relaxed_in": "r²SCAN+rVV10", "starting_structure": "a measured one from the Crystallography Open Database"}, "values": {"sites": {"C1": {"Vzz_1e21_V_per_m2": -2.71, "asymmetry": 0.47}, "C2": {"Vzz_1e21_V_per_m2": 0.71, "asymmetry": 0.67}, "C3": {"Vzz_1e21_V_per_m2": -2.37, "asymmetry": 0.51}, "C4": {"Vzz_1e21_V_per_m2": 4.0, "asymmetry": 0.73}, "H1": {"Vzz_1e21_V_per_m2": 2.73, "asymmetry": 0.03, "isotope": "2H", "quadrupole_coupling_size_MHz": 0.188, "highest_NQR_line_MHz": 0.143}, "H2": {"Vzz_1e21_V_per_m2": 2.89, "asymmetry": 0.15, "isotope": "2H", "quadrupole_coupling_size_MHz": 0.199, "highest_NQR_line_MHz": 0.157}, "H3": {"Vzz_1e21_V_per_m2": 2.7, "asymmetry": 0.04, "isotope": "2H", "quadrupole_coupling_size_MHz": 0.187, "highest_NQR_line_MHz": 0.142}, "H4": {"Vzz_1e21_V_per_m2": 2.58, "asymmetry": 0.08, "isotope": "2H", "quadrupole_coupling_size_MHz": 0.178, "highest_NQR_line_MHz": 0.138}, "H5": {"Vzz_1e21_V_per_m2": 1.33, "asymmetry": 0.23, "isotope": "2H", "quadrupole_coupling_size_MHz": 0.092, "highest_NQR_line_MHz": 0.074}, "H6": {"Vzz_1e21_V_per_m2": 2.77, "asymmetry": 0.09, "isotope": "2H", "quadrupole_coupling_size_MHz": 0.191, "highest_NQR_line_MHz": 0.148}, "O1": {"Vzz_1e21_V_per_m2": -14.7, "asymmetry": 0.19, "isotope": "17O", "quadrupole_coupling_size_MHz": 9.11, "highest_NQR_line_MHz": 2.71}, "O2": {"Vzz_1e21_V_per_m2": 11.8, "asymmetry": 0.14, "isotope": "17O", "quadrupole_coupling_size_MHz": 7.3, "highest_NQR_line_MHz": 2.18}, "N1": {"Vzz_1e21_V_per_m2": -6.03, "asymmetry": 0.32, "Vzz_axis": "at 52° to its shortest bond (to C)", "isotope": "14N", "quadrupole_coupling_size_MHz": 2.98, "highest_NQR_line_MHz": 2.47}, "N2": {"Vzz_1e21_V_per_m2": 5.3, "asymmetry": 0.82, "Vzz_axis": "at 74° to the line to its nearest atom, an H", "isotope": "14N", "quadrupole_coupling_size_MHz": 2.62, "highest_NQR_line_MHz": 2.5}, "N3": {"Vzz_1e21_V_per_m2": -8.95, "asymmetry": 0.75, "Vzz_axis": "at 33° to its shortest bond (to C)", "isotope": "14N", "quadrupole_coupling_size_MHz": 4.42, "highest_NQR_line_MHz": 4.14}}}, "ground_state": {"method": "r²SCAN+rVV10", "program": "dft", "energy_above_hull_meV_per_atom": 192, "magnetic_order": "none"}, "notes_on_the_results": {"notes": ["By Löwdin's projections, N1's p orbital along the axis of Vzz holds 1.50 electrons, and the two across it 1.22 each on average; N2's p orbital along the axis of Vzz holds 1.09 electrons, and the two across it 1.39 each on average; N3's p orbital along the axis of Vzz holds 1.54 electrons, and the two across it 1.12 each on average. These counts move charge from anions to cations, so they compare only between sites with like neighbours, and to about 0.03 electron. In our tests such counts followed large changes of a gradient, but not always those of about 10%.", "Where the asymmetry is near 1, Vzz's sign and axis say little."]}, "run_times": {"this_property": ["r²SCAN+rVV10 single point with electric field gradients (60 atoms, 84 k-points): 24 s on 16 vCPUs (Intel Xeon).", "r²SCAN+rVV10 single point (60 atoms, 84 k-points): 61 s on 16 vCPUs (Intel Xeon).", "Together these used 23 vCPU-minutes."]}}